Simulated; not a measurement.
{"formula": "ZnV2O2F8", "space_group": "P-1", "property": "large polarons", "method": {"name": "r²SCAN+rVV10, by Fröhlich's model and Feynman's solution of it, from the band masses, the Born charges and the vibrations at Γ, with the response to a field in r²SCAN", "program": "dft", "known_error": "In our tests on six simple semiconductors and halides, the electrons' coupling lay within 20% of the value that follows from measurements in five (listed by Devreese, arXiv:cond-mat/0004497) and was half of it in CuCl (whose measured phonon we took from memory), and holes, edges of d or f bands and compounds of Pb, Bi or Po weren't tested."}, "notes": ["Masses are in electron masses, at the polar phonons' energy from each band edge, and α is the Fröhlich coupling. The model leaves out short-range forces, which can trap a carrier whatever its α.", "Here k is in the reciprocal vectors of the cell that is given.", "The remaining notes are on the crystal's structure and ground state.", "In our tests on thirteen oxides of pentavalent V, the gap in r²SCAN was from 13% narrower than the measured one to 30% wider, and more often wider."], "caution": "The crystal's structure or ground state is in some doubt; see the notes after the results.", "values": {"electron_frohlich_coupling": 14.4, "electron_polaron_binding_meV": null, "electron_polaron_mass_m_e": null, "hole_frohlich_coupling": null, "hole_polaron_binding_meV": null, "hole_polaron_mass_m_e": null, "mean_longitudinal_polar_phonon_meV": 52}, "structure": {"cell": {"a": 5.179, "b": 5.351, "c": 6.692, "alpha": 78.01, "beta": 80.04, "gamma": 74.88}, "sites": [["Zn", "1a", 0, 0, 0], ["V", "2i", 0.3657, 0.3536, 0.2285], ["O", "2i", 0.3658, 0.301, 0.4651], ["F", "2i", 0.1, 0.6567, 0.1935], ["F", "2i", 0.1221, 0.1752, 0.195], ["F", "2i", 0.3702, 0.9283, 0.8461], ["F", "2i", 0.3895, 0.4503, 0.8652]], "relaxed_in": "r²SCAN+rVV10", "starting_structure": "a guess, made by putting other elements into another crystal's structure, and relaxing or resizing it with learned potentials"}, "ground_state": {"method": "r²SCAN+rVV10", "program": "dft", "energy_above_hull_meV_per_atom": 0, "magnetic_order": "none"}, "notes_on_the_results": {"notes": ["ε∞ is 2.54 and ε₀ is 5.73, and 1/ε∞ − 1/ε₀, as a mean over directions, is 0.214. The longitudinal polar modes that screen most lie between 21 and 90 meV. One mean stands for them only roughly.", "Electrons, at the zone-boundary point k = (0, 0, 0.5): the conductivity mass is 11, and α uses ⟨√m⟩² = 17. Summed over the polar modes, α is 14.42, and with a mean phonon of 51 meV the length √(ħ/2mω) is 2.1 Å. The polaron is bound by 1280 meV, and its mass is 26000. With the band's anisotropy, the coupling is taken to add to the polaron's mass as α = 19.23 would in a round band. By direction and band, the masses run from about 4.9 to 150 or more, so one mass stands for them only roughly. The polaron's binding and mass count as no value, since so strongly coupled a carrier may well trap itself and hop, which a large polaron's model doesn't describe.", "Holes, at the zone-boundary point k = (0.5, 0.5, 0.5): the conductivity mass is 3.6, and α uses ⟨√m⟩² = 5.1. Summed over the polar modes, α is 8.07, and with a mean phonon of 52 meV the length √(ħ/2mω) is 3.8 Å. The polaron is bound by 507 meV, and its mass is 860. With the band's anisotropy, the coupling is taken to add to the polaron's mass as α = 11.62 would in a round band. By direction and band, the masses run from about 1.6 to 23 or more, so one mass stands for them only roughly. The polaron's binding and mass are unsure, since so strongly coupled a carrier may well trap itself and hop, which a large polaron's model doesn't describe. None of these numbers for the holes counts as a value, since in r²SCAN+rVV10 another valley at Γ, or a flat stretch of the band, lies within 0.05 eV of their edge, and the model leaves that out.", "The remaining notes are on the crystal's structure and ground state.", "The crystal's relaxation moved far from the starting structure."]}, "run_times": {"this_property": ["r²SCAN+rVV10 finite-difference Γ-point phonons with their ground state (13 atoms, 60 k-points): 52 s on 16 vCPUs (AMD EPYC).", "r²SCAN DFPT permittivity and Born charges with their ground state (13 atoms, 60 k-points, further k-points of its own for the field's response): 17 s on 16 vCPUs (AMD EPYC).", "r²SCAN+rVV10 single point with band energies, 5 runs (13 atoms, 60 k-points): from 4 s (bands at 30 k-points) to 14 s (bands at 189 k-points) on 16 vCPUs, summing to 43 s.", "Together these used 30 vCPU-minutes."]}}